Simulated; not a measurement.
{"formula": "MgCd7Te8", "space_group": "F-43m", "property": "Seebeck coefficient against doping and temperature", "of": {"carriers": "holes"}, "method": {"name": "Boltzmann equation at a constant relaxation time, on r²SCAN's bands with spin–orbit coupling and without rVV10", "program": "The DFT code and BoltzTraP2 26.3.1"}, "notes": ["BoltzTraP2 interpolated the bands from 49 k-points that symmetry leaves distinct, and misses further points near the edges by about 1 meV.", "Each mass is that of one parabolic band with as many holes and the same conductivity or Seebeck coefficient.", "While one sign of carrier conducts, the coefficient depends on how the relaxation time changes with energy, and not on its length. The second set of values has scattering in proportion to the density of states, which in doped crystals missed measurements by more, nearly always falling short, and sometimes had the wrong sign.", "The highest power factor is sought among the dopings of 10¹⁷ to 10²¹ per cm³ that give the coefficient the carriers' own sign, and leave the Fermi level within 0.5 eV of the gap.", "Doping only moves the Fermi level in the static crystal's bands, which is crude at 10²¹ per cm³. Phonon drag and polarons are left out, and whether the crystal can be so doped or so heated isn't calculated.", "The remaining notes are on the crystal's structure and ground state.", "The gap in r²SCAN+rVV10 is typically 20 to 30% too narrow, by our tests.", "With spin–orbit coupling a gap in r²SCAN+rVV10 is usually too narrow, so it needn't be nearer the real one than the gap without."], "caution": "Some of these results are doubtful; see the notes after them.", "structure": {"cell": {"a": 13.013}, "sites": [["Mg", "4a", 0, 0, 0], ["Cd", "4b", 0.5, 0.5, 0.5], ["Cd", "24g", 0.0007, 0.25, 0.25], ["Te", "16e", 0.1236, 0.1236, 0.1236], ["Te", "16e", 0.625, 0.625, 0.625]], "relaxed_in": "r²SCAN+rVV10", "starting_structure": "an ordered model of a disordered alloy, made by putting other elements into a structure from the Materials Project or the Crystallography Open Database and relaxing it with the learned potential PET-OMat"}, "values": {"net_doping_per_cm3": [1e+18, 1e+19, 1e+20, 1e+21], "seebeck_coefficient_microvolt_per_K": {"300 K": [479, 284, 115, 31], "600 K": [574, 377, 191, 59], "900 K": [629, 433, 241, 87]}, "seebeck_coefficient_with_scattering_by_density_of_states_microvolt_per_K": {"300 K": [425, 233, 76, 6], "600 K": [516, 320, 137, 21], "900 K": [527, 371, 181, 38]}, "conductivity_over_relaxation_time_1e18_per_ohm_m_s": {"300 K": [0.048, 0.47, 4.5, 35], "600 K": [0.044, 0.44, 4.3, 34], "900 K": [0.041, 0.41, 4.0, 32]}, "undoped_seebeck_coefficient_microvolt_per_K": {"600 K": -662, "900 K": -431}, "undoped_seebeck_coefficient_with_scattering_by_density_of_states_microvolt_per_K": {"600 K": -961, "900 K": -639}, "undoped_conductivity_over_relaxation_time_1e18_per_ohm_m_s": {"600 K": 4.9e-05, "900 K": 0.0037}, "undoped_carriers_of_each_sign_per_cm3": {"600 K": 180000000000000.0, "900 K": 1.5e+16}, "fermi_level_below_the_valence_band_top_eV": {"300 K": [-0.08, -0.02, 0.08, 0.33], "600 K": [-0.22, -0.09, 0.05, 0.32], "900 K": [-0.38, -0.2, 0.0, 0.3]}, "conductivity_mass_in_electron_masses": {"300 K": [0.59, 0.59, 0.62, 0.8], "600 K": [0.64, 0.64, 0.66, 0.84], "900 K": [0.69, 0.69, 0.71, 0.88]}, "seebeck_mass_in_electron_masses": {"300 K": [0.9, 0.9, 0.92, 1.0], "600 K": [0.93, 0.94, 0.95, 1.0], "900 K": [0.97, 0.97, 0.98, 1.0]}, "highest_power_factor_over_relaxation_time_1e10_W_per_m_K2_s": {"300 K": 6.1, "600 K": 17, "900 K": 29}, "doping_at_that_power_factor_per_cm3": {"300 K": 8e+19, "600 K": 2e+20, "900 K": 4e+20}, "seebeck_coefficient_at_that_power_factor_microvolt_per_K": {"300 K": 129, "600 K": 135, "900 K": 146}, "gap_of_these_bands_eV": 1.16}, "ground_state": {"method": "r²SCAN+rVV10", "program": "dft", "energy_above_hull_meV_per_atom": 1, "magnetic_order": "none"}, "notes_on_the_results": {"notes": ["The bands have a gap of 1.16 eV, against a gap of 1.42 eV without spin–orbit coupling.", "Within 0.3 eV of their top, the valence bands have maxima at Γ (one valley, shared by 2 bands).", "At 900 K and light doping, the undoped crystal's own electrons and holes shrink the second set's values, which then hang on the gap.", "The undoped values hang on the gap, and the coefficient above all on the assumption that electrons and holes have the same relaxation time. At 600 and 900 K they hold only for a perfect crystal, since a real one's defects can outnumber so few carriers. At 600 K the coefficient can be tens of μV/K off, since the sums count no state over 18 kT from the Fermi level. At 300 K the gap is too wide for the sums to give them.", "The remaining notes are on the crystal's structure and ground state.", "The ground state's band edges weren't searched for again with spin–orbit coupling, so its gap with that may be too wide."], "on_the_method": {"known_error": "In our only tests with gaps over 1 eV in r²SCAN, on three oxides and TiCoSb, whose gaps reach 2.2 eV, it fell short of all 14 measured coefficients, typically by a third."}}, "run_times": {"this_property": ["r²SCAN single point, 2 runs (16 atoms): 9 s (16 k-points) and 15 s (4×4×4 k-mesh) on 4 vCPUs (AMD EPYC).", "r²SCAN single point with band energies, 2 runs (16 atoms, 16 k-points): 10 s (bands at 2 k-points) and 31 s (bands at 22 k-points) on 4 vCPUs (Intel Xeon 6975P-C).", "r²SCAN+SOC single point with band energies, 2 runs (16 atoms, 16 k-points): 68 s (bands at 8 k-points) and 88 s (bands at 10 k-points) on 4 vCPUs.", "r²SCAN+SOC single point with band energies (16 atoms, 16 k-points, bands at 33 k-points): 5 s on one H100 GPU.", "r²SCAN+SOC single point with band energies (16 atoms, 16 k-points, bands at 18 k-points): 31 s on 16 vCPUs (AMD EPYC).", "BoltzTraP2, band interpolation and Boltzmann transport (16 atoms, 22 bands, 49 irreducible k-points): 3 s on 4 vCPUs (AMD EPYC).", "BoltzTraP2, band interpolation and search for valleys (16 atoms, 22 bands, 49 irreducible k-points): 2 s on 4 vCPUs (Intel Xeon).", "Together these used 23 vCPU-minutes and 5 s of an H100."]}}